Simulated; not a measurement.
{"formula": "Fe2Ni", "space_group": "Pnma", "property": "Bader charges", "method": {"name": "r²SCAN, with Bader's analysis of the density", "program": "our DFT code", "known_error": "In our tests on over 100 crystals, our DFT code's and VASP's mean charges of an element differed by 0.01 e in the median, and by about 0.3 e at most, in perchlorates, where our DFT code's match a calculation with all the electrons."}, "notes": ["A Bader charge is not an oxidation state: in a salt it's usually smaller, and in an alloy it also counts how the atoms share the space.", "Our own script averages the atoms' charges, and gives any maximum of the density on a bond between two like atoms of a non-metal or metalloid to those atoms.", "Electrons between the atoms, as in an electride, count as an atom's unless the density has a maximum there.", "The remaining notes are on the crystal's structure and ground state.", "r²SCAN puts the magnetic metals Cr, Fe and Co too low in energy beside many of their compounds, so one that has been made can seem unstable, most of all where that element is among its competing phases.", "r²SCAN can give a metal moments that are too large, or that the real one lacks, and can choose the wrong order."], "structure": {"cell": {"a": 5.196, "b": 3.415, "c": 7.76}, "sites": [["Fe", "4c", 0.1266, 0.25, 0.0778], ["Fe", "4c", 0.1247, 0.25, 0.7407], ["Ni", "4c", 0.1217, 0.25, 0.414]], "relaxed_in": "r²SCAN", "starting_structure": "a calculated one from the Alexandria database"}, "values": {"mean_charges_e": {"Fe": 0.2, "Ni": -0.39}, "mean_basin_volumes_Å3": {"Fe": 11.2, "Ni": 12.0}}, "ground_state": {"method": "r²SCAN", "program": "our DFT code", "energy_above_hull_meV_per_atom": 53, "magnetic_order": "ferromagnetic"}, "notes_on_the_results": {"notes": ["The remaining notes are on the crystal's structure and ground state.", "Another structure of this formula, one from Alexandria in space group Cmcm, lies 16 meV per atom below the crystal."]}, "run_times": {"this_property": ["Our DFT code, r²SCAN single point with Bader charges (12 atoms, 660 k-points, spin-polarised): 55 s on 16 vCPUs (AMD EPYC)."]}}